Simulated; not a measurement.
{"formula": "K2Tl3PuO6", "space_group": "C2/m", "property": "magnetic ground state among collinear orders", "method": {"name": "r²SCAN", "program": "dft", "known_error": "On compounds of Ce, Yb and the actinides in our tests, it told rightly whether a magnet has a net moment or is an antiferromagnet in 29 of 41, and gave moments to 30 of 43 that have no magnetic order."}, "notes": ["The moments are spins alone, and a site's is that within a sphere whose radius is about 0.4 of its atom's shortest bond.", "A label such as O1 counts that element's sites, in the structure's order.", "The values with spin–orbit coupling rest on a further run, with no atom moved and the spins started along c. All the others leave it out. A small change in an actinide's spin doesn't show that the coupling matters little.", "A partly filled 5f shell has several states in r²SCAN, and a calculation can end in one that is up to 0.1 eV per atom above the lowest, with another gap and another ranking of the magnetic orders.", "The moments on plutonium are the spins alone, without the orbital moment, which opposes the spin and is usually as large or larger. The real moments on plutonium, and their order, may be quite different, or they may vanish.", "r²SCAN puts the filled 5f levels of plutonium too high and the empty ones too low, so the real gap may be much wider than r²SCAN's, as it was by 1.5 to 2 eV in our tests of three dioxides.", "With spin–orbit coupling a gap in r²SCAN is usually too narrow, so it needn't be nearer the real one than the gap without."], "caution": "Some of these results are doubtful; see the notes after them.", "structure": {"cell": {"a": 6.555, "b": 11.425, "c": 6.377, "beta": 107.67}, "sites": [["K", "4g", 0, 0.1683, 0], ["Tl", "2c", 0, 0, 0.5], ["Tl", "4h", 0, 0.3429, 0.5], ["Pu", "2b", 0, 0.5, 0], ["O", "4i", 0.3203, 0, 0.2356], ["O", "8j", 0.1869, 0.3796, 0.1723]], "relaxed_in": "r²SCAN", "starting_structure": "a calculated one from the Alexandria database"}, "values": {"magnetic_order": "antiferromagnetic", "kind_of_order_is_decided_in_this_method": true, "net_moment_μB_per_formula_unit": 0.0, "site_moments_μB": {"Pu": [1.14, -1.14], "O1": [0.06, -0.06], "O2": [0.06, -0.06]}, "with_spin_orbit": {"sizes_of_spin_moments_μB": {"Pu": 1.04}}, "without_it_on_the_same_k_points": {"sizes_of_spin_moments_μB": {"Pu": 1.14}}, "list_of_orders": [{"order": "the ground state's order (spins opposed in all of the Pu–Pu pairs at 6.38 Å, none at 6.55 Å and none at 6.59 Å)", "energy_meV_per_magnetic_atom": -0.5}, {"order": "spins opposed in none of the Pu–Pu pairs at 6.38 Å, all at 6.55 Å and half at 6.59 Å", "energy_meV_per_magnetic_atom": -0.5}, {"order": "spins opposed in all of the Pu–Pu pairs at 6.38 Å, none at 6.55 Å and all at 6.59 Å", "energy_meV_per_magnetic_atom": -0.4}, {"order": "spins opposed in none of the Pu–Pu pairs at 6.38 Å, none at 6.55 Å and all at 6.59 Å", "energy_meV_per_magnetic_atom": -0.3}, {"order": "parallel spins", "energy_meV_per_magnetic_atom": 0}]}, "ground_state": {"method": "r²SCAN", "program": "dft", "energy_above_hull_meV_per_atom": 17}, "notes_on_the_results": {"notes": ["By their coarse meshes of k-points, the list's energies can be several meV off.", "The lowest orders that were compared lie within 1 meV per magnetic atom of each other, so in this method the crystal would order only below about 10 K, if at all, unless other pairs of spins couple more strongly.", "Spins are opposed in all of the Pu–Pu pairs at 6.38 Å and in none at 6.55 Å. The spins form alternating (001) layers, 6.1 Å apart. With its spins parallel, the net moment is 1.00 μB per formula unit, which counts the spin outside the spheres too.", "This is the lowest state found from seven collinear starts. The list's distances and energies, per Pu, are from rougher runs with fewer k-points, on the structure relaxed from parallel spins. With the full k-points, and relaxed only where that promised a gain, this state lies 0.6 meV per Pu below parallel spins. Relaxing this order promised next to no gain, so its structure is the one to which the parallel start relaxed. The list leaves out further states, from −0.2 up."]}}